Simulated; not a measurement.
{"formula": "Mn4NiPt5", "space_group": "Pmmm", "property": "orbital make-up of the electronic states", "method": {"name": "r²SCAN, with Löwdin's projections of the states", "program": "our DFT code", "known_error": "In our tests on 61 crystals, our DFT code and VASP agreed within 0.05 eV on a centre and 1 point on a share nine times in ten, but another choice of orbitals often changes a share by 10 to 60% of itself, and typically moves a centre by 0.1 eV, or by 0.3 for an early metal's d and 0.7 for a metal's p."}, "notes": ["Our DFT code projects the states on free atoms' orbitals, made orthogonal by Löwdin's method, and our own script averages over energy, so counts and shares are approximate.", "A shell's centre is the mean energy of the middle 80% of its filled states, over all its element's atoms, and its marks are the means around their 10% and 90% points. Its count includes its share of the bonds, so a formally empty shell has one too.", "Energies are from the Fermi level, and states are counted down to −12 eV. A shell may have gaps between its marks, so its centre is a mean and needn't be a level. Weight in a distant band can pull a mark far out, and the centre too.", "Densities of states are of both spins, and are converged to about 5%, except beside narrow peaks and in dips. Those at the Fermi level are averaged over about 0.1 eV, so beside a steep edge they take in its tail.", "The rest of the states lies in shells that aren't named, such as most elements' outer s, or in no orbital, as between the atoms. Most metals' empty p shells aren't projected on, so their neighbours' counts and shares take in part of that weight.", "These states are calculated without spin–orbit coupling, which would split Pt 5d.", "The remaining notes are on the crystal's structure and ground state.", "r²SCAN can give a metal moments that are too large, or that the real one lacks, and can choose the wrong order.", "r²SCAN's large moments on Mn made several metals' volumes over 5% too large in our tests."], "structure": {"cell": {"a": 2.807, "b": 3.653, "c": 14.01}, "sites": [["Mn", "2q", 0, 0, 0.193], ["Mn", "2q", 0, 0, 0.3981], ["Ni", "1a", 0, 0, 0], ["Pt", "1h", 0.5, 0.5, 0.5], ["Pt", "2t", 0.5, 0.5, 0.0967], ["Pt", "2t", 0.5, 0.5, 0.2979]], "relaxed_in": "r²SCAN", "starting_structure": "a calculated one from the Alexandria database"}, "values": {"filled_shells": {"Mn 3d": {"electrons_per_atom": 5.5, "centre_eV": -3.29, "lower_mark_eV": -5.4, "upper_mark_eV": -1.3}, "Ni 3d": {"electrons_per_atom": 8.7, "centre_eV": -1.89, "lower_mark_eV": -4.2, "upper_mark_eV": -0.5}, "Pt 5d": {"electrons_per_atom": 9.1, "centre_eV": -3.63, "lower_mark_eV": -5.7, "upper_mark_eV": -1.3}}, "states_at_the_fermi_level_per_eV_per_atom": 0.47, "mean_states_per_eV_per_atom_in_ranges_from_the_fermi_level": {"−1.5 to 0 eV": 0.9, "−0.3 to 0 eV": 0.55, "0 to 0.3 eV": 0.4, "0 to 1.5 eV": 0.42}, "shares_at_the_fermi_level_percent": {"Ni 3d": 34, "Pt 5d": 33, "Mn 3d": 14, "the rest": 18}, "states_at_the_fermi_level_per_eV_per_atom_of_its_element": {"Mn 3d": 0.17, "Ni 3d": 1.6, "Pt 5d": 0.32}}, "ground_state": {"method": "r²SCAN", "program": "our DFT code", "energy_above_hull_meV_per_atom": 13, "magnetic_order": "antiferromagnetic"}, "notes_on_the_results": {"notes": ["Within 1.5 eV of the Fermi level the density of states, per eV and atom and averaged over about 0.1 eV, is highest (1.43) at the upper end of that range. Within 1.5 eV of the Fermi level it is lowest (0.18) at +0.60 eV."]}, "run_times": {"this_property": ["Our DFT code, r²SCAN single point with density of states (20 atoms, 490 k-points, 2,592-point k-mesh for the density of states, spin-polarised): 11 min on 16 vCPUs (Intel Xeon)."]}}